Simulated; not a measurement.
{"formula": "BaCoBr4", "space_group": "I4_1/amd", "property": "band gap", "method": {"name": "HSE06, without phonons or spin–orbit coupling", "program": "dft", "known_error": "In our tests on 44 magnetic insulators of 3d metals, HSE06 missed the measured gap, mostly an edge of absorption, by 0.7 eV on average, and was usually too wide."}, "notes": ["Excitations within a partly filled d shell can absorb light far below this gap.", "Coordinates of k are in the reciprocal axes of the conventional cell.", "The remaining notes are on the crystal's structure and ground state.", "r²SCAN+U+rVV10 can choose the wrong magnetic order, or give one to a crystal that really has none."], "structure": {"origin_choice": 2, "cell": {"a": 10.104, "c": 8.616}, "sites": [["Ba", "4a", 0, 0.75, 0.125], ["Co", "4b", 0, 0.25, 0.375], ["Br", "16h", 0, 0.0662, 0.1973]], "relaxed_in": "r²SCAN+U+rVV10 (U = 2.3 eV on Co)", "starting_structure": "a calculated one from the Alexandria database"}, "values": {"band_gap_eV": 4.32, "gap_type": "indirect", "valence_top_at": "Γ", "conduction_bottom_at": "zone-boundary point k = (0.5, 0.5, 0)", "least_direct_gap_eV": 4.36, "least_direct_gap_at": "zone-boundary point k = (0.5, 0.5, 0.5)", "sizes_of_the_largest_moments_within_atomic_spheres_μB": {"Co": 2.62}}, "ground_state": {"method": "r²SCAN+U+rVV10", "program": "dft", "energy_above_hull_meV_per_atom": 72, "band_gap_eV": 3.35, "magnetic_order": "antiferromagnetic"}, "run_times": {"this_property": ["HSE06 single point with band energies (12 atoms, 3×3×3 k-mesh, bands at 5 k-points, spin-polarised): 36 s on 16 vCPUs (AMD EPYC)."]}}